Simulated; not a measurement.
{"formula": "Zr2Pd4Al3", "space_group": "C2/m", "property": "orbital make-up of the electronic states", "method": {"name": "r²SCAN, with Löwdin's projections of the states", "program": "our DFT code", "known_error": "In our tests on 61 crystals, our DFT code and VASP agreed within 0.05 eV on a centre and 1 point on a share nine times in ten, but another choice of orbitals often changes a share by 10 to 60% of itself, and typically moves a centre by 0.1 eV, or by 0.3 for an early metal's d and 0.7 for a metal's p."}, "notes": ["Our DFT code projects the states on free atoms' orbitals, made orthogonal by Löwdin's method, and our own script averages over energy, so counts and shares are approximate.", "A shell's centre is the mean energy of the middle 80% of its filled states, over all its element's atoms, and its marks are the means around their 10% and 90% points. Its count includes its share of the bonds, so a formally empty shell has one too.", "Energies are from the Fermi level, and states are counted down to −12 eV, or −17 for Zr 4d and Al 3p. A shell may have gaps between its marks, so its centre is a mean and needn't be a level. Weight in a distant band can pull a mark far out, and the centre too.", "Densities of states are of both spins, and are converged to about 5%, except beside narrow peaks and in dips. Those at the Fermi level are averaged over about 0.1 eV, so beside a steep edge they take in its tail.", "The rest of the states lies in shells that aren't named, such as most elements' outer s, or in no orbital, as between the atoms. Most metals' empty p shells aren't projected on, so their neighbours' counts and shares take in part of that weight."], "values": {"filled_shells": {"Zr 4d": {"electrons_per_atom": 2.9, "centre_eV": -2.66, "lower_mark_eV": -5.7, "upper_mark_eV": -0.3}, "Pd 4d": {"electrons_per_atom": 9.2, "centre_eV": -3.84, "lower_mark_eV": -5.2, "upper_mark_eV": -2.2}, "Al 3p": {"electrons_per_atom": 2.3, "centre_eV": -3.2, "lower_mark_eV": -6.1, "upper_mark_eV": -0.5}}, "states_at_the_fermi_level_per_eV_per_atom": 0.48, "mean_states_per_eV_per_atom_in_ranges_from_the_fermi_level": {"−1.5 to 0 eV": 0.52, "−0.3 to 0 eV": 0.58, "0 to 0.3 eV": 0.37, "0 to 1.5 eV": 0.46}, "shares_at_the_fermi_level_percent": {"Zr 4d": 42, "Pd 4d": 25, "Al 3p": 23, "the rest": 10}, "states_at_the_fermi_level_per_eV_per_atom_of_its_element": {"Zr 4d": 0.9, "Pd 4d": 0.26, "Al 3p": 0.33}}, "structure": {"cell": {"a": 7.946, "b": 4.585, "c": 8.392, "beta": 99.14}, "sites": [["Zr", "4i", 0.3719, 0, 0.2317], ["Pd", "4i", 0.0508, 0, 0.3419], ["Pd", "4i", 0.3027, 0, 0.9062], ["Al", "2a", 0, 0, 0], ["Al", "4i", 0.2706, 0, 0.592]], "relaxed_in": "r²SCAN", "starting_structure": "a calculated one from the Alexandria database"}, "ground_state": {"method": "r²SCAN", "program": "our DFT code", "energy_above_hull_meV_per_atom": 97, "magnetic_order": "none"}, "notes_on_the_results": {"notes": ["Within 1.5 eV of the Fermi level the density of states, per eV and atom and averaged over about 0.1 eV, is highest (0.77) at the upper end of that range. Within 1.5 eV of the Fermi level it is lowest (0.36) at +0.15 eV."]}, "run_times": {"this_property": ["Our DFT code, r²SCAN single point with density of states (9 atoms, 405 k-points, 2,312-point k-mesh for the density of states): 40 s on 16 vCPUs (Intel Xeon)."]}}